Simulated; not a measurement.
{"property": "adsorption energy", "adsorbate": "SiH3(NSi2H6)", "adsorbate_name": "trisilylamine", "adsorbate_formula": "H9NSi3", "surface": "bare β-Ga₂O₃(010)", "series": ["Adsorption of the monoaminosilanes on bare β-Ga₂O₃(010), changing the amino group", "Adsorption of SiH3(NSi2H6) on bare oxides, changing the oxide", "Adsorption of SiH3(NSi2H6) on β-Ga₂O₃(010), changing how the surface is ended"], "definition": "The energy of the slab with one adsorbate, less those of the relaxed clean slab and the free adsorbate, so that a negative one means binding. It has no zero-point, thermal or spin–orbit term.", "method": "Plane-wave PAW DFT, with a dipole correction and Gaussian smearing of 0.01 eV, extrapolated to none. r²SCAN+rVV10 relaxed the slabs at a cutoff of 570 eV with the Γ point. rev-vdW-DF2, RPBE-D3, HSE06-D3 and ωB97M-V are self-consistent single points on those structures, at 510 eV (570 for ωB97M-V). D3 is the dftd3 library's, with zero damping for RPBE and Becke–Johnson damping for HSE06. The free adsorbate is in a box, at Γ, relaxed from a conformer that the learned potential OrbMol chose. The DFT code's cutoffs are the middle of a smooth edge, and its single points have its search for lower electronic states. The slab's runs have no spin, and that with the adsorbate was tested for a magnetic state.", "slab": "The slab was cut from the bulk crystal, with 6 planes, of which the lowest 2 are held. Its back is bare and relaxed. Its cell has 48 Ga and 72 O, and one adsorbate on one side, which is 0.73 per nm².", "search": "The learned potential PET-MAD with D3 and another learned potential proposed poses from 240 starts and 48 further moves. DFT took a few steps in 12 trials, and went on to relax 4. The search was for the whole molecule, and didn't look for its reactions, whose products may lie much lower. Starts were put in contact, so a barrier may lie between the gas and a structure here.", "known_errors": "Against 25 measured energies of small molecules on bare MgO, TiO₂ and ZnO, r²SCAN+rVV10 passed our check. It missed them by 0.12 eV on average (20% of their mean), always binding too strongly, and changes between like cases by 0.08 eV (23%). The other methods' errors in the energies were 9% in rev-vdW-DF2, 17% in RPBE-D3, 24% in HSE06-D3 and 19% in ωB97M-V. None of those adsorbates had Si, so this case counts as unchecked. In 76 adsorptions of molecules on silicon and, less often, its oxide and nitride, mostly weak ones, the mean differences from our values corrected to CCSD(T) were 8% (0.05 eV) for r²SCAN+rVV10, 10% for rev-vdW-DF2, 12% for ωB97M-V, 15% for RPBE-D3 and 17% for HSE06-D3. In 70 random cases, two searches that were at least as thorough as this one differed by over 0.05 eV in five (by up to 1.2 eV, or about 50%), and in a sixth only one of them found a minimum with the molecule whole. So a lower structure is missed in a few per cent or more. In 25 cases, 1.3 to 2 times the area moved the energy by 0.02 eV on average (1%), and 0.19 at most. In 27 cases on nine crystalline faces, a slab half as thick again moved it by 0.01 eV on average (1%) and 0.08 at most, but on rutile TiO₂(110) the thickness moved it by up to 0.3 eV (12%).", "notes": ["The energies here count from a higher, metastable form."], "adsorption_energy_eV": {"r²SCAN+rVV10": -2.19, "rev-vdW-DF2": -1.68, "RPBE-D3": -1.41, "HSE06-D3": -2.32, "ωB97M-V": -2.0}, "agreement": "The 5 functionals agree on the sign. They span 0.91 eV, or 42% of r²SCAN+rVV10's value.", "lower_product_from_another_start": {"about": "So in r²SCAN+rVV10 the whole adsorbate is at best metastable. The barrier to this wasn't calculated and may be high, and other products may lie lower.", "binding": "It is split into H8NSi3 (bonded to the surface's Ga and O) and H (bonded to the surface's Ga). Within the adsorbate 1 Si–H bond opened.", "energy_from_the_same_zero_eV": {"r²SCAN+rVV10": -3.66, "rev-vdW-DF2": -3.22, "RPBE-D3": -2.94, "HSE06-D3": -3.79, "ωB97M-V": -3.76}}, "log10_of_the_desorption_rate_per_s": {"about": "Only an estimate, which takes the binding energy for the barrier. Its prefactor of 1e16 per second is assumed, and could be off by two or three powers of ten. Each 0.1 eV of error in the energy is about another, and r²SCAN+rVV10 mostly binds too strongly, so the true rate is probably higher, and may lie outside the range. A reaction may come first.", "150 °C": {"r²SCAN+rVV10": -10, "range_over_the_functionals": [-12, -1]}, "300 °C": {"r²SCAN+rVV10": -3, "range_over_the_functionals": [-4, 4]}}, "in_r²SCAN+rVV10": {"geometry": {"about": "A bond here is a distance within 0.4 Å of the sum of two covalent radii, or 0.3 Å with H.", "binding": "1 of its Si is bonded to 2 O of the surface; 2 of its H are each bonded to 1 Ga of the surface.", "bonds_to_the_surface": {"adsorbate Si (which had bonds to 3 H and 1 N) to surface O (which had bonds to 2 Ga)": {"ang": [1.78, 1.85], "bond_index_ICOBI": [0.48, 0.45]}, "adsorbate H (which had bonds to 1 Si) to surface Ga (which had bonds to 4 O)": {"ang": [1.76, 1.8], "bond_index_ICOBI": [0.36, 0.34]}}, "height_of_its_lowest_Si_over_the_outermost_O_ang": 1.24, "its_most_changed_bonds_free_and_adsorbed_ang": {"Si–H": [[1.484, 1.677], [1.484, 1.671], [1.484, 1.541], [1.484, 1.533]], "Si–N": [[1.733, 1.866], [1.733, 1.699], [1.733, 1.703]]}, "largest_move_in_the_slab_but_for_H_ang": {"O": 0.27}, "shortest_distance_to_its_periodic_images_ang": 7.08}, "parts_of_the_energy_eV": {"straining_the_slab": 1.48, "straining_the_adsorbate": 2.6, "joining_the_two_in_those_shapes": -6.27}, "rVV10's_term_within_the_whole_eV": -0.54, "bader_charges_e": {"net_on_the_adsorbate's_atoms": 0.5, "at_its_closest_bonds_before_and_after": {"adsorbate Si (which had bonds to 3 H and 1 N)": [2.91, 3.06], "surface O (which had bonds to 2 Ga)": [-1.23, -1.46], "adsorbate H (which had bonds to 1 Si)": [-0.7, -0.61], "surface Ga (which had bonds to 4 O)": [1.92, 1.87]}}, "dipole_of_the_free_adsorbate_debye": 0.01, "shift_of_the_vacuum_level_on_adsorption_eV": -0.21, "structure": {"about": "In Å, from the slab's nearest atom, with z along the outward normal.", "cell_ang": [[11.595, 0.0, 0.0], [-2.913, 11.854, 0.0], [0.0, 0.0, 29.0]], "adsorbate": ["Si 1.36 -1.91 1.42", "H 1.15 -0.25 1.31", "H 1.64 -3.56 1.33", "H 2.35 -1.69 2.52", "Si -0.90 -3.58 2.73", "N -0.10 -2.09 2.58", "Si -0.98 -0.65 2.81", "H 0.02 -4.71 2.98", "H -1.98 -3.53 3.74", "H -1.62 -3.98 1.44", "H -1.32 -0.03 1.44", "H -2.29 -0.88 3.47", "H -0.21 0.42 3.48"], "nearest_atoms_of_the_slab": ["Ga 0.00 0.00 0.00", "O 0.20 -1.94 0.07", "Ga 2.77 -3.76 -0.05", "O 2.72 -1.87 0.17", "Ga -2.84 -3.75 -0.09", "O -3.00 -5.64 0.13", "O -2.89 -1.99 0.24", "O 2.79 -5.66 0.14", "O 0.06 1.92 0.10", "O 1.31 0.19 -1.46", "O -1.33 0.02 -1.38", "O 1.53 -4.01 -1.48", "O 0.16 -5.91 0.19", "O -1.58 -3.94 -1.50", "Ga -1.44 -6.45 -0.17", "O 2.69 2.04 0.20", "O -3.13 2.15 0.23", "Ga -1.52 2.67 -0.15", "Ga 2.85 -0.82 -1.33", "Ga -2.90 -0.94 -1.22", "Ga -0.03 -2.99 -1.39", "Ga 1.53 2.19 -1.25", "Ga 1.32 -5.99 -1.28", "O 4.17 -3.83 -1.36", "O -4.29 -3.96 -1.39"]}}, "orbital_levels_from_the_vacuum_eV": {"about": "A thin slab's edges differ from a thick crystal's, and may be those of either face. An empty level within 1.2 eV of the vacuum is left out.", "r²SCAN+rVV10": {"clean_slab_over_the_whole_zone": {"highest_filled": -6.41, "lowest_empty": -4.49}, "free_adsorbate": {"highest_filled": -6.68}, "with_the_adsorbate_on_the_mesh": {"highest_filled": -6.2, "lowest_empty": -4.18, "shares_of_those_on_the_adsorbate": [0.0, 0.02]}}, "HSE06": {"clean_slab_over_the_whole_zone": {"highest_filled": -7.19, "lowest_empty": -4.08}, "free_adsorbate": {"highest_filled": -7.3}, "with_the_adsorbate_on_the_mesh": {"highest_filled": -7.0, "lowest_empty": -3.8, "shares_of_those_on_the_adsorbate": [0.0, 0.02]}}}, "runs_below": "They are those on the slab with its adsorbate, and any that ran out of memory. The references' had like inputs, and are left out with their warnings. The first steps were stopped after six on purpose, which the DFT code can call a failure.", "run_times": ["relaxations with a learned potential, and not DFT (133 atoms): 59 s on one shared H100.", "search for poses with the learned potential PET-MAD-S 1.6.0 and D3 (133 atoms): 1,298 s on 16 vCPUs (AMD EPYC).", "r²SCAN+rVV10 first steps from several poses in the DFT code, 4 runs (133 atoms): 161 to 933 s each on 8 vCPUs (AMD EPYC, Intel Xeon).", "r²SCAN+rVV10 relaxation, 3 runs (133 atoms): 107 to 498 s each on 8 vCPUs (AMD EPYC, Intel Xeon).", "r²SCAN+rVV10 single point, 2 runs (133 atoms): 176 to 352 s each on 8 vCPUs (Intel Xeon).", "rev-vdW-DF2 and RPBE single points, 2 runs (133 atoms): 57 to 127 s each on 8 vCPUs (AMD EPYC, Intel Xeon).", "HSE06 single point, 2 runs (133 atoms): 354 to 369 s each on 8 vCPUs (AMD EPYC).", "run in the DFT code that needed more memory, 2 runs: 496 to 635 s each on 8 vCPUs (AMD EPYC).", "ωB97M-V single point, 2 runs (133 atoms): 724 to 1,210 s each on 16 vCPUs (AMD EPYC, Intel Xeon)."]}